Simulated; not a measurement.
{"formula": "CsMoH2Br8", "space_group": "P-1", "property": "Bader charges", "method": {"name": "r²SCAN+U+rVV10 (U = 2.7 eV on Mo), with Bader's analysis of the density", "program": "our DFT code", "known_error": "In our tests on over 100 crystals, our DFT code's and VASP's mean charges of an element differed by 0.01 e in the median, and by about 0.3 e at most, in perchlorates, where our DFT code's match a calculation with all the electrons."}, "notes": ["Sites are numbered by element in the order of the structure's list, and are given only where an element's atoms differ by 0.05 e or more.", "A Bader charge is not an oxidation state: in a salt it's usually smaller, and in an alloy it also counts how the atoms share the space.", "Our own script averages the atoms' charges, and gives any maximum of the density on a bond between two like atoms of a non-metal or metalloid to those atoms.", "The remaining notes are on the crystal's structure and ground state.", "r²SCAN+U+rVV10 can choose the wrong magnetic order, or give one to a crystal that really has none."], "caution": "The crystal's structure or ground state is in some doubt; see the notes after the results.", "values": {"mean_charges_e": {"Cs": 0.86, "Mo": 1.82, "H": 0.21, "Br": -0.39}, "charges_of_unlike_sites_e": {"Br1": -0.4, "Br2": -0.46, "Br3": -0.45, "Br4": -0.25}, "mean_basin_volumes_Å3": {"Cs": 37.4, "Mo": 12.9, "H": 4.6, "Br": 35.1}}, "structure": {"cell": {"a": 6.601, "b": 6.48, "c": 9.234, "alpha": 91.67, "beta": 61.31, "gamma": 81.49}, "sites": [["Cs", "1a", 0, 0, 0], ["Mo", "1b", 0, 0, 0.5], ["H", "2i", 0.5383, 0.628, 0.2861], ["Br", "2i", 0.005, 0.316, 0.6561], ["Br", "2i", 0.3083, 0.1068, 0.2364], ["Br", "2i", 0.3175, 0.7889, 0.5457], ["Br", "2i", 0.332, 0.446, 0.8912]], "relaxed_in": "r²SCAN+U+rVV10 (U = 2.7 eV on Mo)", "starting_structure": "a calculated one from the Alexandria database"}, "ground_state": {"method": "r²SCAN+U+rVV10", "program": "our DFT code", "energy_above_hull_meV_per_atom": 66, "magnetic_order": "ferromagnetic", "kind_of_order_is_decided_in_this_method": false}, "notes_on_the_results": {"notes": ["The remaining notes are on the crystal's structure and ground state.", "The crystal's relaxation moved far from the starting structure.", "The crystal's strongest bonds, judged by their lengths, formed layers before its relaxation, and now form a three-dimensional network.", "The magnetic order is undecided, since the lowest states are too close to rank with confidence.", "The gap depends on the order: in r²SCAN+U+rVV10 and on the same k-points, another state, with opposed spins and no net moment, has a gap that is 0.07 eV wider.", "The gap in r²SCAN+U+rVV10 may be too narrow, but a U on Mo or W can also open a gap in a crystal that is really a metal."]}, "run_times": {"this_property": ["Our DFT code, r²SCAN+U+rVV10 single point with Bader charges (12 atoms, 120 k-points, spin-polarised): 61 s on 16 vCPUs (Intel Xeon)."]}}